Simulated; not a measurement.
{"material": "AuIn₂ on SiGe(001)", "family": "metallic compounds on silicon and germanium", "design": {"semiconductor": "SiGe", "face": "(001)", "contact": "AuIn2"}, "name": "AuIn₂ on SiGe(001)", "semiconductor": "SiGe", "semiconductor_face": "(001)", "contact": "AuIn2", "contact_structure": "relaxed from COD 9009001", "contact_space_group": "Fm-3m", "spin": "none, so any magnetic order is left out", "terminating_element": null, "segregated_element": null, "method": "Periodic cells of alternating semiconductor and contact, each with two interfaces and its own orientation of the contact, which takes the strain. The learned potential PET-MAD chose each cell's endings and arrangement. Our DFT code then relaxed all but the semiconductor's middle in r²SCAN (PAW, 480 eV). A barrier joins r²SCAN's Fermi level to the bulk's HSE06 band edges through the electrostatic potential in that middle, with spin–orbit coupling in the valence edge. It and the interface energy are means of the cell's two interfaces. The interface energy is against the bulk semiconductor and the strained contact, whose strain energy is the learned potential's, at the chemical potentials given, which are in the middle of any range that is left free, and against the pure element for any added atoms. That with no reservoir has each cell at the potentials that favour it least, of those that the two crystals allow. A relaxation has settled once its forces are under 0.12 eV/Å and the next step promises under 0.03 eV, or once they are under 0.35 eV/Å and two steps have gained under 0.03 eV.", "check_against_measurements": {"summary": "This method failed its comparison with measurements on such contacts. Against published barriers of 12 compound contacts on Si and Ge, half of them sputtered nitrides and most with one reading, it was 0.30 eV off (root mean square). The difference between two contacts was 0.36 eV off, which is worse than the 0.26 eV of predicting none, and had the right sign in only 7 of 18 pairs that differ by 0.2 eV or more. Three of the nitrides, including the worst miss, had an amorphous layer at the interface, which the calculation lacks, but it fails without them too. SiGe and interface energies are unchecked. So these values are this method's, and aren't known to be a real contact's.", "properties": {}}, "notes": ["every interface is clean and at 0 K; the search lets the outer 3 to 4 Å of each crystal mix, which for a reactive metal can take up most or all of the contact, as that may be only 11 Å thick", "the search is short and can miss the lowest arrangement, and the barriers have no image lowering or band bending", "the k-mesh is shifted to leave out the zone's centre, so states at a band's very edge aren't sampled; a negative barrier means that the Fermi level lies in the band, and its size is rough", "VASP supplied the band edges' small steps from the k-mesh to the true extrema, and the spin–orbit shift", "SiGe is an ordered crystal, which stands for the alloy with equal parts"], "electron_barrier_eV": 0.8, "hole_barrier_eV": 0.23, "hse06_band_gap_eV": 1.03, "interface_energy_J_per_m2": 0.76, "interface_energy_with_no_reservoir_J_per_m2": 0.86, "values_are": "means over the cells", "cells_without_a_result": 0, "barrier_standard_error_eV": 0.08, "barrier_standard_error_is": "from the 0.14 eV by which such a contact's cells usually scatter", "chemical_potentials_against_the_elements_eV": {"Si": 0.01, "Ge": 0.01, "Au": -0.48, "In": -0.23}, "cells": [{"contact_face": "(110)", "contact_strains_percent": [3.3, -2.6], "area_angstrom2": 92.2, "formula": "Au18Ge54In36Si54", "electron_barrier_eV": 0.72, "hole_barrier_eV": 0.31, "interface_energy_J_per_m2": 0.61, "k_mesh": [4, 2, 1], "largest_force_eV_per_angstrom": 0.026, "relaxation_settled": true, "thickest_mixed_layer_angstrom": 0.0, "contact_atoms": 54, "contact_atoms_over_3.6_angstrom_from_the_semiconductors": 36, "structure_from_the_learned_potential": {"lattice_angstrom": [[7.841, 0.0, 0.0], [0.0, 11.762, 0.0], [-2.637, 5.891, 39.566]], "species": ["In", "In", "In", "Au", "In", "Au", "In", "In", "Au", "In", "In", "Au", "Au", "Au", "In", "In", "In", "In", "Si", "Si", "Si", "Si", "Si", "Si", "Ge", "Ge", "Ge", "Ge", "Ge", "Ge", "Si", "Si", "Si", "Si", "Si", "Si", "Ge", "Ge", "Ge", "Ge", "Ge", "Ge", "Si", "Si", "Si", "Si", "Si", "Si", "Ge", "Ge", "Ge", "Ge", "Ge", "Ge", "Si", "Si", "Si", "Si", "Si", "Si", "Ge", "Ge", "Ge", "Ge", "Ge", "Ge", "Si", "Si", "Si", "Si", "Si", "Si", "Ge", "Ge", "Ge", "Ge", "Ge", "Ge", "Si", "Si", "Si", "Si", "Si", "Si", "Ge", "Ge", "Ge", "Ge", "Ge", "Ge", "Si", "Si", "Si", "Si", "Si", "Si", "Ge", "Ge", "Ge", "Ge", "Ge", "Ge", "Si", "Si", "Si", "Si", "Si", "Si", "Ge", "Ge", "Ge", "Ge", "Ge", "Ge", "Si", "Si", "Si", "Si", "Si", "Si", "Ge", "Ge", "Ge", "Ge", "Ge", "Ge", "In", "In", "In", "In", "Au", "Au", "Au", "In", "In", "Au", "In", "In", "Au", "Au", "In", "In", "In", "In", "In", "In", "In", "In", "In", "In", "Au", "Au", "Au", "In", "In", "In", "In", "In", "In", "Au", "Au", "Au"], "cartesian_positions_angstrom": [[4.548, 6.878, -16.287], [7.224, 8.817, -16.288], [7.21, 2.877, -16.241], [4.518, 3.894, -16.312], [4.556, 1.058, -16.226], [7.255, 0.042, -16.315], [2.026, 10.766, -16.177], [1.897, 4.915, -16.188], [1.962, 7.838, -16.256], [5.832, 5.019, -14.153], [5.934, 10.689, -14.154], [5.892, 7.854, -13.971], [0.578, 3.942, -13.882], [3.34, 11.743, -13.871], [0.708, 0.987, -13.857], [3.218, 2.953, -13.86], [3.071, 8.874, -13.775], [0.862, 6.805, -13.766], [7.196, 3.884, -11.746], [4.568, 0.045, -11.737], [4.716, 3.902, -11.743], [7.049, 0.029, -11.74], [7.123, 7.821, -11.714], [4.636, 7.875, -11.714], [4.011, 5.871, -10.493], [7.753, 9.824, -10.49], [7.669, 5.849, -10.405], [4.094, 9.843, -10.399], [7.701, 1.954, -10.382], [4.064, 1.981, -10.381], [1.941, 5.88, -9.203], [1.98, 9.807, -9.2], [1.961, 1.963, -9.17], [5.825, 5.881, -8.9], [5.939, 9.813, -8.897], [5.882, 1.967, -8.843], [1.961, 7.842, -7.749], [1.948, 3.931, -7.736], [1.975, 11.757, -7.735], [5.882, 7.845, -7.552], [5.901, 11.756, -7.521], [5.861, 3.938, -7.522], [3.892, -0.004, -6.244], [3.864, 3.922, -6.238], [3.882, 7.846, -6.254], [0.057, 0.001, -6.238], [0.029, 3.927, -6.244], [0.039, 7.838, -6.254], [3.921, 1.96, -4.852], [3.921, 5.881, -4.852], [3.921, 9.802, -4.852], [0.0, 1.96, -4.852], [0.0, 5.881, -4.852], [0.0, 9.802, -4.852], [5.881, 9.802, -3.465], [5.881, 1.96, -3.465], [5.881, 5.881, -3.465], [1.96, 9.802, -3.465], [1.96, 1.96, -3.465], [1.96, 5.881, -3.465], [5.881, 0.0, -2.079], [5.881, 3.921, -2.079], [5.881, 7.841, -2.079], [1.96, 0.0, -2.079], [1.96, 3.921, -2.079], [1.96, 7.841, -2.079], [0.0, 7.841, -0.693], [0.0, 0.0, -0.693], [0.0, 3.921, -0.693], [3.921, 7.841, -0.693], [3.921, 0.0, -0.693], [3.921, 3.921, -0.693], [0.0, 9.802, 0.693], [0.0, 1.96, 0.693], [0.0, 5.881, 0.693], [3.921, 9.802, 0.693], [3.921, 1.96, 0.693], [3.921, 5.881, 0.693], [1.96, 5.881, 2.079], [1.96, 9.802, 2.079], [1.96, 1.96, 2.079], [5.881, 5.881, 2.079], [5.881, 9.802, 2.079], [5.881, 1.96, 2.079], [1.96, 7.841, 3.465], [1.96, 0.0, 3.465], [1.96, 3.921, 3.465], [5.881, 7.841, 3.465], [5.881, 0.0, 3.465], [5.881, 3.921, 3.465], [3.921, 3.921, 4.852], [3.921, 7.841, 4.852], [3.921, 0.0, 4.852], [7.841, 3.921, 4.852], [7.841, 7.841, 4.852], [7.841, 0.0, 4.852], [3.942, 5.885, 6.244], [3.951, 9.796, 6.253], [3.968, 1.96, 6.239], [7.793, 5.879, 6.239], [7.81, 9.805, 6.253], [7.819, 1.954, 6.243], [1.941, 5.889, 7.544], [1.978, 1.947, 7.543], [1.96, 9.798, 7.573], [5.866, 5.878, 7.72], [5.894, 1.954, 7.719], [5.88, 9.796, 7.732], [1.961, 3.917, 8.862], [2.014, 11.764, 8.916], [1.906, 7.831, 8.918], [5.881, 3.914, 9.159], [5.897, 11.762, 9.174], [5.863, 7.828, 9.175], [0.14, 3.945, 10.402], [3.781, 3.883, 10.402], [0.157, 0.019, 10.407], [3.761, 7.808, 10.41], [0.079, 7.81, 10.498], [3.838, 0.016, 10.495], [0.582, 9.818, 11.74], [3.328, 9.771, 11.742], [0.558, 1.988, 11.736], [3.355, 5.836, 11.739], [0.692, 5.854, 11.792], [3.226, 1.97, 11.79], [6.977, 10.835, 13.895], [4.776, 8.744, 13.892], [7.128, 4.884, 13.99], [4.632, 2.942, 13.987], [7.242, 1.92, 14.01], [4.51, 5.894, 14.011], [1.956, 9.79, 14.045], [1.989, 0.862, 14.226], [1.924, 6.962, 14.238], [5.871, 9.799, 16.36], [5.929, 0.961, 16.311], [5.818, 6.877, 16.303], [3.311, 1.982, 16.394], [0.595, 5.849, 16.407], [0.627, 3.003, 16.343], [3.271, 4.825, 16.338], [3.283, 10.765, 16.369], [0.616, 8.832, 16.372], [4.563, 2.995, 18.697], [7.151, 10.851, 18.677], [1.918, 6.91, 18.667], [7.178, 4.854, 18.71], [1.981, 0.931, 18.658], [4.578, 8.756, 18.674], [7.195, 1.964, 18.678], [1.949, 9.805, 18.674], [4.546, 5.879, 18.656], [0.618, 3.019, 20.993], [3.218, 10.841, 20.998], [5.868, 6.92, 20.954], [3.281, 4.86, 21.001], [5.89, 0.917, 20.988], [0.634, 8.774, 20.96], [3.253, 1.965, 20.981], [5.849, 9.81, 20.994], [0.658, 5.89, 21.019]]}, "structure_relaxed_in_r2scan": {"lattice_angstrom": [[7.841, 0.0, 0.0], [0.0, 11.762, 0.0], [-2.637, 5.891, 39.628]], "species": ["In", "In", "In", "Au", "In", "Au", "In", "In", "Au", "In", "In", "Au", "Au", "Au", "In", "In", "In", "In", "Si", "Si", "Si", "Si", "Si", "Si", "Ge", "Ge", "Ge", "Ge", "Ge", "Ge", "Si", "Si", "Si", "Si", "Si", "Si", "Ge", "Ge", "Ge", "Ge", "Ge", "Ge", "Si", "Si", "Si", "Si", "Si", "Si", "Ge", "Ge", "Ge", "Ge", "Ge", "Ge", "Si", "Si", "Si", "Si", "Si", "Si", "Ge", "Ge", "Ge", "Ge", "Ge", "Ge", "Si", "Si", "Si", "Si", "Si", "Si", "Ge", "Ge", "Ge", "Ge", "Ge", "Ge", "Si", "Si", "Si", "Si", "Si", "Si", "Ge", "Ge", "Ge", "Ge", "Ge", "Ge", "Si", "Si", "Si", "Si", "Si", "Si", "Ge", "Ge", "Ge", "Ge", "Ge", "Ge", "Si", "Si", "Si", "Si", "Si", "Si", "Ge", "Ge", "Ge", "Ge", "Ge", "Ge", "Si", "Si", "Si", "Si", "Si", "Si", "Ge", "Ge", "Ge", "Ge", "Ge", "Ge", "In", "In", "In", "In", "Au", "Au", "Au", "In", "In", "Au", "In", "In", "Au", "Au", "In", "In", "In", "In", "In", "In", "In", "In", "In", "In", "Au", "Au", "Au", "In", "In", "In", "In", "In", "In", "Au", "Au", "Au"], "cartesian_positions_angstrom": [[4.548, 6.864, -16.285], [7.216, 8.819, -16.298], [7.222, 2.892, -16.271], [4.54, 3.89, -16.337], [4.559, 1.05, -16.249], [7.251, 0.057, -16.334], [2.022, 10.796, -16.163], [1.912, 4.901, -16.174], [1.959, 7.844, -16.253], [5.827, 5.014, -14.149], [5.958, 10.681, -14.14], [5.873, 7.85, -13.948], [0.565, 3.924, -13.868], [3.367, 11.762, -13.87], [0.699, 1.014, -13.87], [3.234, 2.922, -13.88], [3.048, 8.892, -13.754], [0.86, 6.798, -13.752], [7.174, 3.884, -11.72], [4.587, 0.034, -11.716], [4.703, 3.9, -11.734], [7.061, 0.028, -11.735], [7.118, 7.819, -11.686], [4.644, 7.867, -11.686], [4.002, 5.862, -10.486], [7.759, 9.825, -10.487], [7.674, 5.845, -10.395], [4.084, 9.838, -10.392], [7.708, 1.95, -10.375], [4.052, 1.975, -10.38], [1.941, 5.876, -9.179], [1.977, 9.807, -9.177], [1.96, 1.962, -9.144], [5.822, 5.877, -8.902], [5.939, 9.807, -8.902], [5.879, 1.962, -8.85], [1.96, 7.841, -7.742], [1.95, 3.929, -7.723], [1.972, 11.756, -7.724], [5.881, 7.842, -7.559], [5.901, 11.749, -7.532], [5.858, 3.935, -7.531], [3.897, -0.005, -6.242], [3.87, 3.92, -6.234], [3.886, 7.846, -6.251], [0.05, 0.001, -6.236], [0.022, 3.925, -6.243], [0.034, 7.837, -6.252], [3.921, 1.96, -4.852], [3.921, 5.881, -4.852], [3.921, 9.802, -4.852], [0.0, 1.96, -4.852], [0.0, 5.881, -4.852], [0.0, 9.802, -4.852], [5.881, 9.802, -3.465], [5.881, 1.96, -3.465], [5.881, 5.881, -3.465], [1.96, 9.802, -3.465], [1.96, 1.96, -3.465], [1.96, 5.881, -3.465], [5.881, 0.0, -2.079], [5.881, 3.921, -2.079], [5.881, 7.841, -2.079], [1.96, 0.0, -2.079], [1.96, 3.921, -2.079], [1.96, 7.841, -2.079], [0.0, 7.841, -0.693], [0.0, 0.0, -0.693], [0.0, 3.921, -0.693], [3.921, 7.841, -0.693], [3.921, 0.0, -0.693], [3.921, 3.921, -0.693], [0.0, 9.802, 0.693], [0.0, 1.96, 0.693], [0.0, 5.881, 0.693], [3.921, 9.802, 0.693], [3.921, 1.96, 0.693], [3.921, 5.881, 0.693], [1.96, 5.881, 2.079], [1.96, 9.802, 2.079], [1.96, 1.96, 2.079], [5.881, 5.881, 2.079], [5.881, 9.802, 2.079], [5.881, 1.96, 2.079], [1.96, 7.841, 3.465], [1.96, 0.0, 3.465], [1.96, 3.921, 3.465], [5.881, 7.841, 3.465], [5.881, 0.0, 3.465], [5.881, 3.921, 3.465], [3.921, 3.921, 4.852], [3.921, 7.841, 4.852], [3.921, 0.0, 4.852], [7.841, 3.921, 4.852], [7.841, 7.841, 4.852], [7.841, 0.0, 4.852], [3.945, 5.885, 6.242], [3.954, 9.797, 6.249], [3.972, 1.961, 6.235], [7.793, 5.88, 6.237], [7.809, 9.805, 6.249], [7.82, 1.956, 6.243], [1.942, 5.89, 7.539], [1.983, 1.949, 7.538], [1.961, 9.801, 7.564], [5.869, 5.884, 7.718], [5.894, 1.953, 7.717], [5.882, 9.801, 7.728], [1.964, 3.919, 8.858], [2.019, 11.767, 8.907], [1.906, 7.834, 8.908], [5.882, 3.917, 9.148], [5.904, 11.762, 9.166], [5.863, 7.839, 9.163], [0.139, 3.942, 10.386], [3.787, 3.894, 10.39], [0.164, 0.025, 10.398], [3.764, 7.812, 10.396], [0.077, 7.811, 10.476], [3.847, 0.024, 10.479], [0.62, 9.818, 11.709], [3.303, 9.778, 11.71], [0.603, 1.991, 11.722], [3.322, 5.85, 11.722], [0.691, 5.856, 11.768], [3.231, 1.978, 11.769], [6.962, 10.864, 13.851], [4.804, 8.733, 13.863], [7.138, 4.854, 13.985], [4.608, 2.982, 13.994], [7.244, 1.954, 14.005], [4.5, 5.891, 14.01], [1.963, 9.792, 14.042], [1.982, 0.86, 14.207], [1.907, 6.967, 14.204], [5.883, 9.802, 16.337], [5.918, 0.972, 16.287], [5.826, 6.861, 16.281], [3.289, 1.985, 16.394], [0.595, 5.828, 16.402], [0.62, 2.989, 16.369], [3.276, 4.834, 16.348], [3.288, 10.775, 16.355], [0.626, 8.818, 16.364], [4.559, 2.997, 18.707], [7.15, 10.828, 18.679], [1.912, 6.92, 18.66], [7.165, 4.863, 18.732], [1.972, 0.923, 18.675], [4.607, 8.774, 18.673], [7.171, 1.94, 18.698], [1.967, 9.799, 18.68], [4.54, 5.902, 18.679], [0.596, 2.996, 21.04], [3.227, 10.843, 21.019], [5.888, 6.916, 20.981], [3.287, 4.854, 21.046], [5.893, 0.947, 21.037], [0.635, 8.779, 20.99], [3.232, 1.97, 21.009], [5.867, 9.839, 21.022], [0.665, 5.869, 21.041]]}}, {"contact_face": "(111)", "contact_strains_percent": [1.2, -2.6], "area_angstrom2": 92.2, "formula": "Au15Ge54In40Si50", "electron_barrier_eV": 0.84, "hole_barrier_eV": 0.19, "interface_energy_J_per_m2": 0.79, "k_mesh": [4, 2, 1], "largest_force_eV_per_angstrom": 0.063, "relaxation_settled": true, "thickest_mixed_layer_angstrom": 0.0, "contact_atoms": 55, "contact_atoms_over_3.6_angstrom_from_the_semiconductors": 43, "structure_from_the_learned_potential": {"lattice_angstrom": [[-7.841, 0.0, 0.0], [-3.921, -11.762, 0.0], [4.757, 4.712, 39.081]], "species": ["Au", "Au", "Au", "Au", "Au", "In", "In", "In", "In", "In", "In", "In", "In", "In", "In", "Ge", "Ge", "Ge", "Ge", "Ge", "Ge", "Si", "Si", "Si", "Si", "Si", "Si", "Ge", "Ge", "Ge", "Ge", "Ge", "Ge", "Si", "Si", "Si", "Si", "Si", "Si", "Ge", "Ge", "Ge", "Ge", "Ge", "Ge", "Si", "Si", "Si", "Si", "Si", "Si", "Ge", "Ge", "Ge", "Ge", "Ge", "Ge", "Si", "Si", "Si", "Si", "Si", "Si", "Ge", "Ge", "Ge", "Ge", "Ge", "Ge", "Si", "Si", "Si", "Si", "Si", "Si", "Ge", "Ge", "Ge", "Ge", "Ge", "Ge", "Si", "Si", "Si", "Si", "Si", "Si", "Ge", "Ge", "Ge", "Ge", "Ge", "Ge", "Si", "Si", "Si", "Si", "Si", "Si", "Ge", "Ge", "Ge", "Ge", "Ge", "Ge", "Si", "Si", "Si", "Si", "Si", "Si", "Ge", "Ge", "Ge", "Ge", "Ge", "Ge", "Si", "Si", "In", "In", "In", "In", "In", "In", "In", "In", "In", "In", "Au", "Au", "Au", "Au", "Au", "In", "In", "In", "In", "In", "In", "In", "In", "In", "In", "Au", "Au", "Au", "Au", "Au", "In", "In", "In", "In", "In", "In", "In", "In", "In", "In"], "cartesian_positions_angstrom": [[-1.559, -0.402, -17.685], [-5.47, -7.449, -17.674], [-9.375, -5.115, -17.685], [-5.463, -2.721, -17.676], [-9.332, -9.786, -17.629], [-4.187, -5.041, -16.756], [-8.112, -2.798, -16.741], [-4.396, -9.808, -16.572], [-8.094, -7.472, -16.65], [-4.183, -0.35, -16.665], [-9.909, -9.793, -14.904], [-5.898, -6.549, -14.845], [-2.002, -1.274, -14.851], [-1.954, -5.666, -14.865], [-5.858, -2.16, -14.863], [-1.982, -3.574, -13.3], [-5.901, -4.251, -13.296], [-9.808, -7.786, -13.221], [-5.886, -0.039, -13.221], [-5.85, -11.089, -13.067], [-5.85, -8.498, -13.065], [-7.859, -3.895, -11.914], [-3.936, -3.928, -11.912], [-7.849, -11.686, -11.813], [-7.851, -7.902, -11.813], [-3.892, -11.679, -11.779], [-3.891, -7.907, -11.777], [-3.932, -1.958, -10.485], [-7.853, -5.868, -10.488], [-7.837, -1.952, -10.467], [-3.915, -5.874, -10.465], [-7.908, -9.795, -10.335], [-3.84, -9.795, -10.304], [-1.968, -1.97, -9.076], [-5.89, -5.86, -9.077], [-5.88, -1.941, -9.058], [-1.958, -5.891, -9.058], [-5.883, -9.795, -9.026], [-9.789, -9.797, -8.893], [-5.88, -3.911, -7.663], [-1.96, -3.923, -7.664], [-1.963, -0.013, -7.654], [-5.883, -7.819, -7.653], [-9.798, -7.804, -7.593], [-5.877, -0.03, -7.593], [-7.828, -7.83, -6.235], [-7.842, -3.919, -6.26], [-3.933, -7.83, -6.239], [-3.921, -3.92, -6.259], [-3.908, -0.009, -6.235], [-0.013, -0.008, -6.24], [-7.841, -5.881, -4.852], [-7.841, -1.96, -4.852], [-3.921, -5.881, -4.852], [-3.921, -1.96, -4.852], [-7.841, -9.802, -4.852], [-3.921, -9.802, -4.852], [-5.881, -9.802, -3.465], [-5.881, -5.881, -3.465], [-9.802, -9.802, -3.465], [-1.96, -5.881, -3.465], [-1.96, -1.96, -3.465], [-5.881, -1.96, -3.465], [-5.881, -7.841, -2.079], [-5.881, -3.921, -2.079], [-9.802, -7.841, -2.079], [-1.96, -3.921, -2.079], [-5.881, -11.762, -2.079], [-9.802, -11.762, -2.079], [-3.921, -11.762, -0.693], [-3.921, -7.841, -0.693], [-7.841, -11.762, -0.693], [-7.841, -7.841, -0.693], [-7.841, -3.921, -0.693], [-3.921, -3.921, -0.693], [-3.921, -9.802, 0.693], [-3.921, -5.881, 0.693], [-7.841, -9.802, 0.693], [-7.841, -5.881, 0.693], [-7.841, -1.96, 0.693], [-3.921, -1.96, 0.693], [-5.881, -1.96, 2.079], [-9.802, -9.802, 2.079], [-1.96, -1.96, 2.079], [-5.881, -9.802, 2.079], [-5.881, -5.881, 2.079], [-1.96, -5.881, 2.079], [-9.802, -11.762, 3.465], [-9.802, -7.841, 3.465], [-5.881, -11.762, 3.465], [-5.881, -7.841, 3.465], [-5.881, -3.921, 3.465], [-1.96, -3.921, 3.465], [-3.921, -3.921, 4.852], [-7.841, -11.762, 4.852], [-7.841, -3.921, 4.852], [-3.921, -11.762, 4.852], [-3.921, -7.841, 4.852], [-7.841, -7.841, 4.852], [-3.915, -1.972, 6.256], [-7.844, -9.802, 6.268], [-7.834, -1.967, 6.205], [-3.937, -9.803, 6.27], [-3.914, -5.877, 6.204], [-7.835, -5.872, 6.257], [-5.83, -5.821, 7.621], [-1.91, -2.027, 7.621], [-5.915, -1.978, 7.624], [-1.995, -5.868, 7.625], [-9.816, -9.803, 7.673], [-5.892, -9.805, 7.706], [-5.941, -0.032, 9.022], [-9.868, -7.815, 9.023], [-5.863, -7.762, 9.036], [-1.942, -0.088, 9.037], [-5.832, -3.895, 9.056], [-1.915, -3.954, 9.058], [-3.976, -0.409, 10.261], [-7.899, -7.448, 10.26], [-7.73, -4.737, 10.743], [-3.813, -3.12, 10.75], [-7.844, -0.226, 10.87], [-3.929, -7.633, 10.875], [-7.148, -9.807, 11.29], [-4.645, -5.217, 12.639], [-8.565, -2.642, 12.636], [-4.572, -9.809, 12.84], [-4.537, -0.411, 12.947], [-8.458, -7.435, 12.948], [-7.21, -0.389, 13.686], [-3.291, -7.467, 13.691], [-3.315, -2.857, 13.627], [-7.233, -4.995, 13.628], [-7.146, -9.802, 14.078], [-5.959, -2.753, 14.674], [-2.006, -0.485, 14.746], [-9.869, -9.809, 14.737], [-5.925, -7.364, 14.763], [-2.039, -5.1, 14.668], [-3.302, -7.444, 16.583], [-7.231, -5.066, 16.542], [-3.318, -2.772, 16.542], [-7.223, -0.405, 16.575], [-7.216, -9.788, 16.811], [-9.915, -9.817, 17.578], [-5.924, -7.372, 17.616], [-2.028, -5.103, 17.539], [-5.941, -2.745, 17.555], [-2.016, -0.434, 17.585], [-4.657, -5.056, 18.593], [-8.578, -2.765, 18.53], [-4.68, -0.417, 18.55], [-4.687, -9.779, 18.569], [-8.592, -7.443, 18.528], [-9.839, -9.799, 20.415], [-5.928, -7.385, 20.477], [-1.97, -5.088, 20.398], [-5.928, -2.772, 20.454], [-1.99, -0.389, 20.418]]}, "structure_relaxed_in_r2scan": {"lattice_angstrom": [[-7.841, 0.0, 0.0], [-3.921, -11.762, 0.0], [4.753, 4.734, 39.114]], "species": ["Au", "Au", "Au", "Au", "Au", "In", "In", "In", "In", "In", "In", "In", "In", "In", "In", "Ge", "Ge", "Ge", "Ge", "Ge", "Ge", "Si", "Si", "Si", "Si", "Si", "Si", "Ge", "Ge", "Ge", "Ge", "Ge", "Ge", "Si", "Si", "Si", "Si", "Si", "Si", "Ge", "Ge", "Ge", "Ge", "Ge", "Ge", "Si", "Si", "Si", "Si", "Si", "Si", "Ge", "Ge", "Ge", "Ge", "Ge", "Ge", "Si", "Si", "Si", "Si", "Si", "Si", "Ge", "Ge", "Ge", "Ge", "Ge", "Ge", "Si", "Si", "Si", "Si", "Si", "Si", "Ge", "Ge", "Ge", "Ge", "Ge", "Ge", "Si", "Si", "Si", "Si", "Si", "Si", "Ge", "Ge", "Ge", "Ge", "Ge", "Ge", "Si", "Si", "Si", "Si", "Si", "Si", "Ge", "Ge", "Ge", "Ge", "Ge", "Ge", "Si", "Si", "Si", "Si", "Si", "Si", "Ge", "Ge", "Ge", "Ge", "Ge", "Ge", "Si", "Si", "In", "In", "In", "In", "In", "In", "In", "In", "In", "In", "Au", "Au", "Au", "Au", "Au", "In", "In", "In", "In", "In", "In", "In", "In", "In", "In", "Au", "Au", "Au", "Au", "Au", "In", "In", "In", "In", "In", "In", "In", "In", "In", "In"], "cartesian_positions_angstrom": [[-1.602, -0.437, -17.706], [-5.496, -7.453, -17.693], [-9.387, -5.139, -17.686], [-5.489, -2.713, -17.706], [-9.354, -9.79, -17.649], [-4.197, -5.05, -16.742], [-8.113, -2.839, -16.683], [-4.413, -9.85, -16.528], [-8.097, -7.51, -16.615], [-4.203, -0.359, -16.655], [-9.865, -9.795, -14.907], [-5.863, -6.562, -14.806], [-1.989, -1.262, -14.823], [-1.897, -5.644, -14.856], [-5.825, -2.17, -14.851], [-1.976, -3.554, -13.279], [-5.899, -4.266, -13.28], [-9.809, -7.769, -13.217], [-5.883, -0.053, -13.209], [-5.854, -11.08, -13.053], [-5.854, -8.515, -13.044], [-7.854, -3.893, -11.896], [-3.935, -3.929, -11.897], [-7.846, -11.686, -11.805], [-7.85, -7.896, -11.808], [-3.896, -11.683, -11.777], [-3.894, -7.906, -11.773], [-3.936, -1.955, -10.482], [-7.853, -5.87, -10.481], [-7.837, -1.944, -10.46], [-3.915, -5.881, -10.46], [-7.913, -9.793, -10.336], [-3.837, -9.795, -10.306], [-1.969, -1.972, -9.072], [-5.888, -5.857, -9.071], [-5.88, -1.937, -9.053], [-1.957, -5.894, -9.054], [-5.882, -9.796, -9.028], [-9.788, -9.798, -8.893], [-5.882, -3.908, -7.662], [-1.961, -3.924, -7.663], [-1.964, -0.011, -7.654], [-5.883, -7.821, -7.654], [-9.799, -7.806, -7.594], [-5.878, -0.027, -7.592], [-7.828, -7.83, -6.236], [-7.842, -3.919, -6.257], [-3.932, -7.831, -6.239], [-3.921, -3.921, -6.258], [-3.908, -0.009, -6.235], [-0.012, -0.009, -6.239], [-7.841, -5.881, -4.852], [-7.841, -1.96, -4.852], [-3.921, -5.881, -4.852], [-3.921, -1.96, -4.852], [-7.841, -9.802, -4.852], [-3.921, -9.802, -4.852], [-5.881, -9.802, -3.465], [-5.881, -5.881, -3.465], [-9.802, -9.802, -3.465], [-1.96, -5.881, -3.465], [-1.96, -1.96, -3.465], [-5.881, -1.96, -3.465], [-5.881, -7.841, -2.079], [-5.881, -3.921, -2.079], [-9.802, -7.841, -2.079], [-1.96, -3.921, -2.079], [-5.881, -11.762, -2.079], [-9.802, -11.762, -2.079], [-3.921, -11.762, -0.693], [-3.921, -7.841, -0.693], [-7.841, -11.762, -0.693], [-7.841, -7.841, -0.693], [-7.841, -3.921, -0.693], [-3.921, -3.921, -0.693], [-3.921, -9.802, 0.693], [-3.921, -5.881, 0.693], [-7.841, -9.802, 0.693], [-7.841, -5.881, 0.693], [-7.841, -1.96, 0.693], [-3.921, -1.96, 0.693], [-5.881, -1.96, 2.079], [-9.802, -9.802, 2.079], [-1.96, -1.96, 2.079], [-5.881, -9.802, 2.079], [-5.881, -5.881, 2.079], [-1.96, -5.881, 2.079], [-9.802, -11.762, 3.465], [-9.802, -7.841, 3.465], [-5.881, -11.762, 3.465], [-5.881, -7.841, 3.465], [-5.881, -3.921, 3.465], [-1.96, -3.921, 3.465], [-3.921, -3.921, 4.852], [-7.841, -11.762, 4.852], [-7.841, -3.921, 4.852], [-3.921, -11.762, 4.852], [-3.921, -7.841, 4.852], [-7.841, -7.841, 4.852], [-3.916, -1.974, 6.262], [-7.843, -9.8, 6.268], [-7.833, -1.967, 6.201], [-3.934, -9.801, 6.264], [-3.906, -5.875, 6.203], [-7.832, -5.868, 6.263], [-5.82, -5.824, 7.623], [-1.906, -2.02, 7.623], [-5.919, -1.975, 7.624], [-1.991, -5.866, 7.629], [-9.818, -9.801, 7.659], [-5.885, -9.799, 7.695], [-5.95, -0.021, 9.006], [-9.855, -7.821, 9.012], [-5.844, -7.767, 9.047], [-1.941, -0.07, 9.037], [-5.79, -3.896, 9.061], [-1.854, -3.944, 9.069], [-3.997, -0.392, 10.238], [-7.898, -7.47, 10.249], [-7.664, -4.779, 10.761], [-3.747, -3.079, 10.751], [-7.839, -0.242, 10.822], [-3.89, -7.607, 10.839], [-7.115, -9.82, 11.232], [-4.697, -5.194, 12.589], [-8.604, -2.636, 12.57], [-4.573, -9.8, 12.768], [-4.564, -0.411, 12.914], [-8.483, -7.447, 12.924], [-7.236, -0.413, 13.665], [-3.32, -7.45, 13.683], [-3.341, -2.855, 13.645], [-7.286, -4.99, 13.636], [-7.153, -9.817, 14.024], [-5.976, -2.766, 14.701], [-2.006, -0.489, 14.75], [-9.894, -9.838, 14.737], [-5.936, -7.388, 14.76], [-2.058, -5.11, 14.698], [-3.317, -7.434, 16.56], [-7.248, -5.066, 16.528], [-3.333, -2.784, 16.521], [-7.236, -0.426, 16.572], [-7.222, -9.795, 16.762], [-9.911, -9.823, 17.551], [-5.933, -7.384, 17.589], [-2.032, -5.12, 17.547], [-5.94, -2.744, 17.557], [-2.028, -0.446, 17.578], [-4.649, -5.061, 18.621], [-8.56, -2.784, 18.57], [-4.673, -0.43, 18.595], [-4.679, -9.77, 18.586], [-8.586, -7.452, 18.575], [-9.853, -9.798, 20.392], [-5.965, -7.356, 20.46], [-1.978, -5.072, 20.4], [-5.95, -2.76, 20.443], [-2.01, -0.348, 20.409]]}}, {"contact_face": "(100)", "contact_strains_percent": [-5.7, -5.7], "area_angstrom2": 76.9, "formula": "Au16Ge45In36Si40", "electron_barrier_eV": 0.84, "hole_barrier_eV": 0.19, "interface_energy_J_per_m2": 0.87, "k_mesh": [4, 4, 1], "largest_force_eV_per_angstrom": 0.055, "relaxation_settled": true, "thickest_mixed_layer_angstrom": 0.0, "contact_atoms": 52, "contact_atoms_over_3.6_angstrom_from_the_semiconductors": 40, "structure_from_the_learned_potential": {"lattice_angstrom": [[3.921, 7.841, 0.0], [-7.841, 3.921, 0.0], [-0.461, -2.993, 40.644]], "species": ["Au", "Au", "Au", "Au", "In", "In", "In", "In", "In", "In", "Ge", "Ge", "Ge", "Ge", "Ge", "Si", "Si", "Si", "Si", "Si", "Ge", "Ge", "Ge", "Ge", "Ge", "Si", "Si", "Si", "Si", "Si", "Ge", "Ge", "Ge", "Ge", "Ge", "Si", "Si", "Si", "Si", "Si", "Ge", "Ge", "Ge", "Ge", "Ge", "Si", "Si", "Si", "Si", "Si", "Ge", "Ge", "Ge", "Ge", "Ge", "Si", "Si", "Si", "Si", "Si", "Ge", "Ge", "Ge", "Ge", "Ge", "Si", "Si", "Si", "Si", "Si", "Ge", "Ge", "Ge", "Ge", "Ge", "Si", "Si", "Si", "Si", "Si", "Ge", "Ge", "Ge", "Ge", "Ge", "Si", "Si", "Si", "Si", "Si", "Ge", "Ge", "Ge", "Ge", "Ge", "In", "In", "In", "In", "In", "In", "Au", "Au", "Au", "Au", "In", "In", "In", "In", "In", "In", "In", "In", "Au", "Au", "Au", "Au", "In", "In", "In", "In", "In", "In", "In", "In", "Au", "Au", "Au", "Au", "In", "In", "In", "In", "In", "In", "In", "In"], "cartesian_positions_angstrom": [[2.295, 4.759, -14.165], [-2.861, 3.439, -14.344], [-6.926, 5.137, -14.346], [-1.384, 7.462, -14.089], [-4.49, 5.268, -13.048], [-0.301, 3.477, -13.116], [0.78, 6.418, -12.602], [0.285, 9.295, -12.649], [-3.47, 8.05, -12.395], [3.449, 8.088, -12.164], [-3.866, 9.899, -10.51], [-3.968, 5.229, -10.366], [0.026, 5.175, -10.34], [-0.038, 2.514, -10.36], [-3.944, 2.629, -10.292], [-1.964, 5.769, -9.089], [2.018, 5.779, -9.086], [-5.902, 5.874, -9.043], [-1.985, 9.897, -9.039], [-1.984, 2.093, -8.995], [-1.934, 7.832, -7.753], [1.934, 7.83, -7.743], [-5.785, 7.814, -7.608], [-5.969, 3.948, -7.584], [-1.963, 3.952, -7.512], [-0.001, 7.835, -6.296], [-3.969, 3.933, -6.221], [-3.843, 7.833, -6.248], [-0.08, 0.003, -6.241], [0.053, 3.924, -6.231], [-3.921, 1.96, -4.852], [-3.921, 5.881, -4.852], [-3.921, 9.802, -4.852], [0.0, 1.96, -4.852], [0.0, 5.881, -4.852], [1.96, 5.881, -3.465], [-1.96, 1.96, -3.465], [-1.96, 5.881, -3.465], [-1.96, 9.802, -3.465], [-5.881, 5.881, -3.465], [1.96, 7.841, -2.079], [-1.96, 3.921, -2.079], [-1.96, 7.841, -2.079], [-5.881, 3.921, -2.079], [1.96, 3.921, -2.079], [-3.921, 7.841, -0.693], [0.0, 0.0, -0.693], [0.0, 3.921, -0.693], [0.0, 7.841, -0.693], [-3.921, 3.921, -0.693], [-3.921, 9.802, 0.693], [0.0, 1.96, 0.693], [0.0, 5.881, 0.693], [-3.921, 1.96, 0.693], [-3.921, 5.881, 0.693], [-1.96, 5.881, 2.079], [-1.96, 9.802, 2.079], [-5.881, 5.881, 2.079], [1.96, 5.881, 2.079], [-1.96, 1.96, 2.079], [-1.96, 7.841, 3.465], [-5.881, 3.921, 3.465], [1.96, 3.921, 3.465], [1.96, 7.841, 3.465], [-1.96, 3.921, 3.465], [0.0, 3.921, 4.852], [0.0, 7.841, 4.852], [-3.921, 3.921, 4.852], [-3.921, 7.841, 4.852], [0.0, 0.0, 4.852], [-0.021, 5.888, 6.262], [-3.929, 1.958, 6.249], [-3.905, 5.87, 6.252], [-3.911, 9.796, 6.222], [0.0, 1.967, 6.237], [1.977, 5.924, 7.597], [-5.877, 5.825, 7.618], [-1.96, 2.04, 7.628], [-1.977, 9.718, 7.642], [-1.975, 5.879, 7.708], [-5.851, 7.843, 8.9], [1.985, 7.923, 8.964], [-5.919, 3.822, 8.999], [-1.977, 3.938, 9.144], [-1.981, 7.815, 9.158], [0.129, 3.936, 10.382], [3.9, 7.849, 10.432], [0.093, 7.856, 10.421], [-4.044, 7.838, 10.492], [-4.036, 3.86, 10.477], [0.657, 5.897, 11.679], [0.54, 1.988, 11.741], [-4.586, 9.842, 11.767], [-4.641, 5.846, 11.742], [0.09, 9.737, 11.889], [-1.722, 2.412, 13.535], [-1.756, 9.324, 13.768], [-0.538, 5.616, 14.033], [-3.406, 5.062, 14.003], [-6.351, 6.219, 14.488], [-4.515, 10.39, 14.444], [-2.382, 7.27, 15.48], [-0.772, 1.057, 15.738], [1.464, 4.866, 15.728], [-5.142, 3.585, 15.529], [-1.669, 9.229, 17.363], [2.202, 7.007, 17.591], [-3.658, 5.234, 17.295], [0.233, 3.141, 17.526], [-4.412, 8.067, 17.468], [-0.646, 6.115, 17.348], [-6.7, 4.206, 17.72], [-2.79, 2.285, 17.178], [-1.769, 4.21, 19.121], [-5.523, 6.212, 19.26], [0.192, 8.123, 19.175], [-3.649, 9.986, 19.381], [-0.755, 6.132, 21.005], [-4.642, 8.087, 21.161], [-2.676, 2.229, 20.866], [-6.571, 4.213, 21.017], [-3.614, 5.184, 21.003], [0.245, 3.25, 20.925], [-1.686, 9.023, 21.092], [2.158, 7.123, 21.035], [-0.753, 1.337, 22.711], [-4.532, 3.21, 22.717], [1.188, 5.106, 22.836], [-2.72, 7.054, 22.917], [0.202, 3.216, 24.677], [-3.804, 5.18, 24.696], [2.292, 7.086, 24.446], [-1.56, 9.055, 24.469], [-2.597, 2.422, 24.574], [-6.633, 4.079, 24.326], [-0.676, 6.201, 24.687], [-4.724, 8.004, 24.836]]}, "structure_relaxed_in_r2scan": {"lattice_angstrom": [[3.921, 7.841, 0.0], [-7.841, 3.921, 0.0], [-0.488, -3.053, 40.552]], "species": ["Au", "Au", "Au", "Au", "In", "In", "In", "In", "In", "In", "Ge", "Ge", "Ge", "Ge", "Ge", "Si", "Si", "Si", "Si", "Si", "Ge", "Ge", "Ge", "Ge", "Ge", "Si", "Si", "Si", "Si", "Si", "Ge", "Ge", "Ge", "Ge", "Ge", "Si", "Si", "Si", "Si", "Si", "Ge", "Ge", "Ge", "Ge", "Ge", "Si", "Si", "Si", "Si", "Si", "Ge", "Ge", "Ge", "Ge", "Ge", "Si", "Si", "Si", "Si", "Si", "Ge", "Ge", "Ge", "Ge", "Ge", "Si", "Si", "Si", "Si", "Si", "Ge", "Ge", "Ge", "Ge", "Ge", "Si", "Si", "Si", "Si", "Si", "Ge", "Ge", "Ge", "Ge", "Ge", "Si", "Si", "Si", "Si", "Si", "Ge", "Ge", "Ge", "Ge", "Ge", "In", "In", "In", "In", "In", "In", "Au", "Au", "Au", "Au", "In", "In", "In", "In", "In", "In", "In", "In", "Au", "Au", "Au", "Au", "In", "In", "In", "In", "In", "In", "In", "In", "Au", "Au", "Au", "Au", "In", "In", "In", "In", "In", "In", "In", "In"], "cartesian_positions_angstrom": [[2.351, 4.85, -14.182], [-2.903, 3.415, -14.329], [-6.944, 5.198, -14.319], [-1.323, 7.47, -14.09], [-4.491, 5.283, -13.017], [-0.331, 3.538, -13.116], [0.846, 6.438, -12.549], [0.225, 9.304, -12.619], [-3.432, 8.141, -12.444], [3.502, 8.1, -12.136], [-3.862, 9.895, -10.466], [-3.99, 5.18, -10.347], [0.022, 5.171, -10.321], [-0.048, 2.516, -10.342], [-3.951, 2.606, -10.24], [-1.98, 5.762, -9.092], [2.009, 5.774, -9.062], [-5.909, 5.86, -9.033], [-1.982, 9.877, -8.996], [-1.981, 2.077, -8.973], [-1.945, 7.811, -7.735], [1.934, 7.825, -7.727], [-5.791, 7.802, -7.606], [-5.972, 3.945, -7.569], [-1.968, 3.951, -7.511], [-0.005, 7.83, -6.29], [-3.97, 3.935, -6.215], [-3.856, 7.828, -6.242], [-0.078, 0.0, -6.231], [0.048, 3.923, -6.23], [-3.921, 1.96, -4.852], [-3.921, 5.881, -4.852], [-3.921, 9.802, -4.852], [0.0, 1.96, -4.852], [0.0, 5.881, -4.852], [1.96, 5.881, -3.465], [-1.96, 1.96, -3.465], [-1.96, 5.881, -3.465], [-1.96, 9.802, -3.465], [-5.881, 5.881, -3.465], [1.96, 7.841, -2.079], [-1.96, 3.921, -2.079], [-1.96, 7.841, -2.079], [-5.881, 3.921, -2.079], [1.96, 3.921, -2.079], [-3.921, 7.841, -0.693], [0.0, 0.0, -0.693], [0.0, 3.921, -0.693], [0.0, 7.841, -0.693], [-3.921, 3.921, -0.693], [-3.921, 9.802, 0.693], [0.0, 1.96, 0.693], [0.0, 5.881, 0.693], [-3.921, 1.96, 0.693], [-3.921, 5.881, 0.693], [-1.96, 5.881, 2.079], [-1.96, 9.802, 2.079], [-5.881, 5.881, 2.079], [1.96, 5.881, 2.079], [-1.96, 1.96, 2.079], [-1.96, 7.841, 3.465], [-5.881, 3.921, 3.465], [1.96, 3.921, 3.465], [1.96, 7.841, 3.465], [-1.96, 3.921, 3.465], [0.0, 3.921, 4.852], [0.0, 7.841, 4.852], [-3.921, 3.921, 4.852], [-3.921, 7.841, 4.852], [0.0, 0.0, 4.852], [-0.022, 5.89, 6.264], [-3.931, 1.96, 6.248], [-3.911, 5.87, 6.252], [-3.914, 9.797, 6.219], [-0.001, 1.969, 6.237], [1.979, 5.926, 7.595], [-5.882, 5.832, 7.621], [-1.963, 2.038, 7.623], [-1.984, 9.733, 7.636], [-1.98, 5.887, 7.702], [-5.852, 7.851, 8.905], [1.987, 7.926, 8.956], [-5.93, 3.83, 9.0], [-1.984, 3.944, 9.128], [-1.999, 7.827, 9.142], [0.112, 3.943, 10.366], [3.892, 7.863, 10.434], [0.079, 7.859, 10.387], [-4.05, 7.856, 10.5], [-4.037, 3.873, 10.461], [0.633, 5.91, 11.646], [0.548, 2.01, 11.731], [-4.625, 9.865, 11.762], [-4.643, 5.851, 11.738], [0.091, 9.741, 11.855], [-1.703, 2.36, 13.512], [-1.665, 9.302, 13.833], [-0.536, 5.706, 14.027], [-3.392, 5.005, 13.982], [-6.312, 6.236, 14.534], [-4.498, 10.384, 14.45], [-2.386, 7.234, 15.504], [-0.75, 1.084, 15.739], [1.41, 4.921, 15.746], [-5.074, 3.55, 15.577], [-1.678, 9.204, 17.395], [2.213, 7.031, 17.58], [-3.637, 5.244, 17.306], [0.254, 3.136, 17.54], [-4.434, 8.082, 17.426], [-0.634, 6.117, 17.354], [-6.705, 4.202, 17.696], [-2.787, 2.257, 17.207], [-1.761, 4.2, 19.079], [-5.5, 6.198, 19.224], [0.203, 8.093, 19.166], [-3.657, 10.01, 19.346], [-0.753, 6.114, 20.992], [-4.656, 8.1, 21.112], [-2.648, 2.212, 20.865], [-6.546, 4.213, 20.984], [-3.601, 5.156, 20.986], [0.258, 3.254, 20.89], [-1.695, 9.004, 21.04], [2.16, 7.121, 21.031], [-0.706, 1.341, 22.696], [-4.539, 3.174, 22.69], [1.172, 5.102, 22.84], [-2.732, 7.061, 22.872], [0.181, 3.213, 24.645], [-3.784, 5.149, 24.616], [2.303, 7.094, 24.385], [-1.584, 9.047, 24.416], [-2.61, 2.363, 24.552], [-6.623, 4.05, 24.292], [-0.702, 6.199, 24.623], [-4.722, 7.988, 24.757]]}}], "notes_on_the_results": {"notes": ["the search could add or remove atoms at the chemical potentials given, as if from a reservoir, and the interface energy includes what that gained; had the two crystals been their only source, with pure elements left over, the same cells would give 0.86 J/m², or less if those elements reacted in turn"]}, "run_times": ["structure search with the learned potential PET-MAD, 3 runs (137 to 162 atoms): 636 to 739 s each on 16 vCPUs (AMD EPYC).", "r²SCAN relaxation in our DFT code, 3 runs (137 to 162 atoms): 134 to 295 s each on 16 vCPUs (AMD EPYC, Intel Xeon).", "r²SCAN single point in our DFT code (162 atoms): 967 s on 16 vCPUs (Intel Xeon).", "r²SCAN single point in our DFT code, 2 runs (137 to 159 atoms): 184 to 236 s each on 16 vCPUs (AMD EPYC, Intel Xeon)."]}